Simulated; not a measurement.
{"formula": "V5O12", "space_group": "C2", "property": "refractive index and optical absorption", "method": {"name": "r²SCAN+U by independent particles, moved to HSE06's gap, without excitons, local fields, phonons or spin–orbit coupling", "program": "dft", "known_error": "We have no test on magnets, and in our tests on 54 other crystals with direct gaps over 1.2 eV, it missed the refractive index measured below the gap by 3% on average."}, "notes": ["The onsets share the error of HSE06's gap. In our tests on seven magnetic oxides of Ti or V, HSE06's gap was 0.9 to 2.2 eV wider than the measured one.", "The remaining notes are on the crystal's structure and ground state.", "r²SCAN+U can choose the wrong magnetic order, or give one to a crystal that really has none.", "A U can give moments to a compound with one d electron that really has none, as it does the metal SrVO₃, and VO₂, whose ions really pair."], "caution": "Some of these results are doubtful; see the notes after them.", "values": {"refractive_index_at_long_wavelengths": 2.14, "electronic_permittivity": 4.56, "refractive_index_at_589_nm": 2.23, "refractive_index_at_589_nm_by_polarisation": {"at 28° from a": 2.15, "along b": 2.24, "at 48° from c": 2.29}, "birefringence_at_long_wavelengths": 0.12, "birefringence_at_589_nm": 0.141, "abbe_number": 16, "onset_of_direct_absorption_at_1_per_μm_eV": 3.23, "onset_above_band_gap_eV": 0.58, "onset_of_direct_absorption_at_10_per_μm_eV": 4.17, "direct_absorption_at_589_nm_per_μm": 0, "efficiency_of_an_ideal_solar_cell_0.5_μm_thick_by_direct_absorption_percent": 2.1}, "structure": {"cell": {"a": 10.032, "b": 8.586, "c": 5.86, "beta": 110.25}, "sites": [["V", "2a", 0, 0, 0], ["V", "4c", 0.2001, 0.6615, 0.9807], ["V", "4c", 0.2191, 0.4819, 0.5066], ["O", "4c", 0.0999, 0.9939, 0.3267], ["O", "4c", 0.1244, 0.1659, 0.9512], ["O", "4c", 0.1329, 0.567, 0.6968], ["O", "4c", 0.1332, 0.8423, 0.9565], ["O", "4c", 0.1575, 0.5576, 0.2036], ["O", "4c", 0.1818, 0.302, 0.4836]], "relaxed_in": "r²SCAN+U (U = 1 eV on V)", "starting_structure": "a calculated one from the Alexandria database"}, "ground_state": {"method": "r²SCAN+U", "program": "dft", "energy_above_hull_meV_per_atom": 48, "magnetic_order": "antiferromagnetic"}, "notes_on_the_results": {"notes": ["Every transition is moved up by 1.48 eV, which makes the least direct gap 2.76 eV, as in HSE06. The band gap in HSE06 is 2.65 eV, and without phonons nothing is absorbed between the two.", "The transition across r²SCAN+U's least direct gap is forbidden or nearly so: its Kane energy 2|p|²/m is under 0.01 eV. The first transition at that point whose mean Kane energy is 1 eV or more lies 2.52 eV higher.", "Direct absorption that is under 1 per μm, but can still matter in a thick piece, begins at the least direct gap of 2.76 eV.", "The polarisations' onsets lie close together: their spread, from where one reaches 1 per μm to where all do, is 0.07 eV.", "Up to 10 eV, the mean ε₂, smoothed, has peaks of 7.4 at 5.4 eV and 4.9 at 8.3 eV.", "Sunlight (AM1.5G) offers 4.5 mA/cm² above the band gap of 2.65 eV, of which a film 500 nm thick on a mirror, with no reflection at its front, absorbs 1.0 by direct transitions. With only the radiative loss of a perfect absorber with that gap, a film's efficiency would be 2.1%. That is as uncertain as the absorption near the edge.", "The shift exceeds the gap that it corrects, so the strength of the absorption near the edge is uncertain. Where that absorption is strong, the index is uncertain too, even at long wavelengths. In a magnet one shift for all transitions is crude, and those within an ion's own shell, which colour many such crystals, are missing.", "The remaining notes are on the crystal's structure and ground state.", "Another structure of this formula, one from the Materials Project in space group P2_1/c, lies 21 meV per atom below the crystal."]}, "run_times": {"this_property": ["HSE06 single point with band energies (34 atoms, 16 k-points, bands at 5 k-points, spin-polarised): 2.7 min on 16 vCPUs (AMD EPYC).", "r²SCAN+U single point with independent-particle optics, 2 runs (34 atoms, 90 k-points, spin-polarised): 3.5 min (1 k-point for the optics, 94 empty bands) and 48 min (152 empty bands) on 16 vCPUs (AMD EPYC).", "Together these used 14 vCPU-hours."]}}